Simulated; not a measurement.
{"formula": "TiV15O24", "space_group": "P1", "property": "surface energy and work function", "of": {"face": "(0 1 0)", "terminations": ["2 O, with 2 V at 0.40 Å, 2 O at 0.78 Å, 2 V at 1.20 Å, 2 O at 1.54 Å, 2 O at 2.07 Å, 2 V at 2.44 Å, 2 O at 2.83 Å, 2 V at 3.21 Å, 2 O at 3.61 Å, 2 O at 4.11 Å, 2 V at 4.50 Å, 2 O at 4.90 Å, 2 V at 5.27 Å, 2 O at 5.66 Å, 2 O at 6.18 Å and TiV at 6.54 Å beneath it as cut", "2 O, with 2 V at 0.36 Å, 2 O at 0.78 Å and TiV at 1.17 Å beneath it as cut"]}, "method": {"name": "r²SCAN on a slab", "program": "dft", "known_error": "In our r²SCAN tests on four faces of Fe and Ni, work functions were 0.25 to 1.0 eV too low, and Fe's mean surface energy matched measurement; other magnets' are untested."}, "notes": ["The surface stress is rough: in our test on one face of a metal, it went from 0.8 to 1.9 N/m with the mesh and the thickness.", "The moments are sizes, for each element's outermost atoms, however deep those lie. Each is within a sphere whose radius is about 0.4 of its atom's shortest bond, so a change in that bond at the face changes the value by that alone.", "The cut breaks 22.7 V–O (1.94 to 2.09 Å) and 2.1 Ti–O (2.04 Å) bonds per nm², for the two new faces together.", "The slab's two sides differ, so its energy and stress are their means, and any pair of numbers is in the order of the terminations.", "In r²SCAN+U (U = 1.4 eV on Ti and 1 eV on V) the crystal has a gap of 0.30 eV. Here it's relaxed and cut without the U, which our slabs keep only for closed shells, or for magnets with a clear gap. The slab's d or f electrons may still have settled in other orbitals than the crystal's, which isn't checked directly.", "The slab's atoms weren't shaken in DFT, so any distortion that orders the orbitals at the face may have been missed. In our tests with a U on six faces whose ions have a choice of orbitals, shaking lowered two surface energies, by 12 and 23%.", "The slab is bare and stoichiometric. A learned potential (PET-OMat) chose its cut and starting positions, from which r²SCAN relaxed it, with its middle held. A reconstruction may have been missed, and no other thickness was tried.", "The remaining notes are on the crystal's structure and ground state.", "Without a U, r²SCAN can turn an insulating oxide or halide with moments into a metal.", "r²SCAN can give a metal moments that are too large, or that the real one lacks, and can choose the wrong order.", "r²SCAN's large moments on V made several metals' volumes over 5% too large in our tests."], "caution": "Some of these results are doubtful; see the notes after them.", "values": {"mean_surface_energy_J_per_m2": 1.84, "work_function_eV": [4.29, 4.01], "mean_tensile_surface_stress_averaged_over_directions_N_per_m": -0.7, "outer_atoms_move_out_from_slab_middle_A": [{"O": {"least": 0.06, "greatest": 0.19}}, {"O": {"least": -0.03, "greatest": 0.13}}], "moment_within_spheres_of_topmost_atoms_μB": [{"V": {"least": 0.69, "greatest": 1.19}}, {"V": 1.26}], "their_moment_within_spheres_in_the_crystal_μB": [{"V": 1.44}, {"V": 1.46}]}, "structure": {"cell": {"a": 5.504, "b": 8.897, "c": 8.874, "alpha": 67.69, "beta": 83.47, "gamma": 83.57}, "sites": [["Ti", "1a", 0.0016, 0.0033, 0.0045], ["V", "1a", 0.0126, 0.5038, 0.51], ["V", "1a", 0.0118, 0.2556, 0.2566], ["V", "1a", 0.0163, 0.7574, 0.7547], ["V", "1a", 0.396, 0.1033, 0.0988], ["V", "1a", 0.4048, 0.8504, 0.8486], ["V", "1a", 0.397, 0.3501, 0.3539], ["V", "1a", 0.3942, 0.6011, 0.6023], ["V", "1a", 0.5098, 0.2562, 0.756], ["V", "1a", 0.5167, 0.5046, 0.0054], ["V", "1a", 0.5154, 0.7538, 0.2557], ["V", "1a", 0.5143, 0.0058, 0.5048], ["V", "1a", 0.8986, 0.5962, 0.1071], ["V", "1a", 0.9003, 0.1016, 0.5972], ["V", "1a", 0.8928, 0.3564, 0.8505], ["V", "1a", 0.8986, 0.8491, 0.3535], ["O", "1a", 0.0504, 0.8053, 0.9619], ["O", "1a", 0.0424, 0.2054, 0.053], ["O", "1a", 0.0489, 0.3014, 0.4604], ["O", "1a", 0.0547, 0.7099, 0.5559], ["O", "1a", 0.2025, 0.3939, 0.7128], ["O", "1a", 0.2059, 0.4577, 0.149], ["O", "1a", 0.2135, 0.9616, 0.6453], ["O", "1a", 0.2069, 0.8961, 0.2085], ["O", "1a", 0.3618, 0.0515, 0.8957], ["O", "1a", 0.3575, 0.5498, 0.3977], ["O", "1a", 0.3615, 0.6485, 0.804], ["O", "1a", 0.3606, 0.1482, 0.3008], ["O", "1a", 0.5457, 0.3045, 0.9618], ["O", "1a", 0.5476, 0.2093, 0.5519], ["O", "1a", 0.5515, 0.8024, 0.46], ["O", "1a", 0.5552, 0.7055, 0.0545], ["O", "1a", 0.7078, 0.3951, 0.2136], ["O", "1a", 0.7019, 0.461, 0.6458], ["O", "1a", 0.7138, 0.8976, 0.7089], ["O", "1a", 0.7128, 0.9581, 0.1434], ["O", "1a", 0.8616, 0.6462, 0.3087], ["O", "1a", 0.8653, 0.0521, 0.3947], ["O", "1a", 0.8625, 0.5532, 0.8986], ["O", "1a", 0.8614, 0.1449, 0.8056]], "relaxed_in": "r²SCAN", "starting_structure": "a calculated one from the Materials Project", "slab": {"atoms": 80, "thickness_A": 16.4, "surface_cell": {"a": 5.5, "b": 8.87, "gamma": 96.5}}}, "ground_state": {"method": "r²SCAN", "program": "dft", "energy_above_hull_meV_per_atom": 0, "magnetic_order": "ferrimagnetic", "kind_of_order_is_decided_in_this_method": false}, "notes_on_the_results": {"notes": ["The slab was started in the crystal's magnetic order, and no other was tried, but the spins of some V atoms near a face turned over.", "Another cut of this face gives 1.85 J/m², as the mean of its two sides.", "The remaining notes are on the crystal's structure and ground state.", "The magnetic order is undecided, since the lowest states are too close to rank with confidence."]}, "run_times": {"this_property": ["The learned potential PET-OMat, first guess at the structure, which DFT may not use (40 atoms): 12 s on 4 vCPUs (AMD EPYC).", "The learned potential PET-OMat, screening and relaxations of candidate slabs, 5 runs: from 10 s (at most 96 atoms) to 5.8 min (at most 159 atoms, 10 faces) on 16 vCPUs, summing to 12 min.", "r²SCAN relaxation in a fixed cell, 5 runs (spin-polarised, cell with vacuum): from 10 min (80 atoms, 28 k-points, 8 steps) to 26 min (80 atoms, 35 k-points, 19 steps) on 16 vCPUs (AMD EPYC), summing to 88 min.", "r²SCAN single point, 8 runs (spin-polarised): from 6.3 min (40 atoms, 540 k-points) to 16 min (120 atoms, 30 k-points, cell with vacuum) on 16 vCPUs (AMD EPYC), summing to 75 min.", "Together these used 47 vCPU-hours.", "These runs were for 5 cuts of its faces together."]}}